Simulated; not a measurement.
{"formula": "Ba2GeSi3O10", "space_group": "P2_1", "property": "lattice thermal conductivity", "of": {"temperature_K": 300}, "method": {"name": "the phonons' Boltzmann equation with three-phonon, four-phonon and isotope scattering, and wave-like tunnelling between branches, on forces from r²SCAN", "program": "The DFT code, phono3py 4.13 and FourPhonon 1.3, with our own scripts for the force constants", "known_error": "In our test of r²SCAN near 300 K on 44 crystals that are bonded in three dimensions, it lay typically 13% above single crystals' measured values and 50% above polycrystals', and one in ten was off by a factor of 2."}, "notes": ["Ge and Si are ordered here on sites with like surroundings, over which a real sample may mix them at random. The conductivity is the ordered model's. Scattering by disorder is left out, so the disordered alloy's may be several times lower, above all where it mixes unlike masses.", "The conductivity is a mean over directions, for the perfect lattice as it is at 0 K, whether or not that survives to this temperature.", "The force constants were fitted to the forces in 142 randomly displaced supercells, with Born charges found by perturbation theory with r²SCAN.", "The strongest bonds set the cubic forces' share, which says little of a loosely held atom.", "The carriers' medians are weighted by the heat that each mode carries, and that of the free path needn't be the product of the other two. These medians follow whichever modes still carry the heat, so more scattering can raise them.", "Branches are counted from the lowest at each wavevector.", "The phonons' mesh has 135 wavevectors, and a listed mode's share of the heat is that of all its equivalent wavevectors together. The modes nearest Γ also stand for the longer waves that the mesh misses, so their shares, and those of the lowest frequencies, depend on the mesh. The four-phonon rates are sampled at random, so the lifetime and share of a mode that is scattered mostly that way can be far off.", "Tunnelling between branches is in the conductivity, and is left out of the shares of the heat and of the medians.", "An element's sites are numbered in the order in which the structure lists them.", "Wavevectors q are in the reciprocal axes of the conventional cell.", "The remaining notes are on the crystal's structure and ground state.", "The gap in r²SCAN is typically 20 to 30% too narrow, by our tests."], "caution": "Some of these results are doubtful; see the notes after them.", "structure": {"cell": {"a": 4.652, "b": 13.674, "c": 7.772, "beta": 90.14}, "sites": [["Ba", "2a", 0.0354, 0, 0.0022], ["Ba", "2a", 0.4606, 0.9133, 0.4984], ["Ge", "2a", 0.3893, 0.6405, 0.2963], ["Si", "2a", 0.1136, 0.277, 0.8048], ["Si", "2a", 0.1163, 0.2742, 0.204], ["Si", "2a", 0.3828, 0.641, 0.7064], ["O", "2a", 0.0064, 0.8693, 0.7071], ["O", "2a", 0.0238, 0.8714, 0.2782], ["O", "2a", 0.0751, 0.6759, 0.1862], ["O", "2a", 0.0935, 0.6781, 0.8073], ["O", "2a", 0.2105, 0.2987, 0.0046], ["O", "2a", 0.2808, 0.6159, 0.5088], ["O", "2a", 0.407, 0.237, 0.3045], ["O", "2a", 0.4041, 0.248, 0.6961], ["O", "2a", 0.4826, 0.0355, 0.7904], ["O", "2a", 0.493, 0.0454, 0.2066]], "relaxed_in": "r²SCAN", "starting_structure": "a calculated one from the Materials Project"}, "values": {"conductivity_W_per_m_K": 1.4, "conductivity_by_axis_W_per_m_K": null, "isotopically_pure_conductivity_W_per_m_K": 1.4, "conductivity_in_100_nm_grains_W_per_m_K": 1.2, "frequency_below_which_heat_is_carried_in_100_nm_grains_cm-1": {"50%": 61, "90%": 403}, "percent_of_heat_by_the_lowest_three_branches_in_100_nm_grains": 42, "lattice_thermal_diffusivity_mm2_per_s": 0.77, "isochoric_heat_capacity_MJ_per_m3_K": 1.84, "heat_carriers": {"median_free_path_nm": 10, "median_speed_km_per_s": 2.3, "median_lifetime_ps": 4.4, "percent_of_heat_capacity_that_carries_half_the_heat": 0.81}, "frequency_below_which_heat_is_carried_cm-1": {"50%": 49, "90%": 368}, "percent_of_heat_by_frequency_cm-1": {"0 to 50": 51, "50 to 100": 20, "100 to 150": 5, "150 to 200": 3, "200 to 250": 4, "250 to 300": 3, "300 to 350": 4, "350 to 400": 3, "400 to 450": 2, "450 to 500": 1, "over 500": 5}, "percent_of_heat_by_branch": {"1": 26, "2": 16, "3": 8, "4": 6, "5": 3, "6": 1, "7 to 96": 38}, "modes_that_carry_the_most_heat": [{"branch": 1, "at": "q = (0, 1/3, 0)", "equivalent_wavevectors": 2, "frequency_cm-1": 21, "speed_km_per_s": 2.5, "lifetime_ps": 55, "percent_of_heat": 7.7}, {"branch": 1, "at": "q = (1/9, 0, 0)", "equivalent_wavevectors": 2, "frequency_cm-1": 22, "speed_km_per_s": 2.8, "lifetime_ps": 36, "percent_of_heat": 5.8}, {"branch": 4, "at": "q = (0, 0, 1/5)", "equivalent_wavevectors": 2, "frequency_cm-1": 49, "speed_km_per_s": 4.8, "lifetime_ps": 7.7, "percent_of_heat": 4.1}, {"branch": 2, "at": "q = (1/9, 0, 0)", "equivalent_wavevectors": 2, "frequency_cm-1": 23, "speed_km_per_s": 2.7, "lifetime_ps": 22, "percent_of_heat": 3.4}, {"branch": 3, "at": "q = (1/9, 0, 0)", "equivalent_wavevectors": 2, "frequency_cm-1": 34, "speed_km_per_s": 4.0, "lifetime_ps": 9.8, "percent_of_heat": 3.3}, {"branch": 1, "at": "q = (1/9, 1/3, 0)", "equivalent_wavevectors": 4, "frequency_cm-1": 28, "speed_km_per_s": 2.2, "lifetime_ps": 12, "percent_of_heat": 2.2}, {"branch": 2, "at": "q = (0, 1/3, 0)", "equivalent_wavevectors": 2, "frequency_cm-1": 24, "speed_km_per_s": 2.8, "lifetime_ps": 12, "percent_of_heat": 2.2}, {"branch": 2, "at": "q = (1/9, 1/3, 0)", "equivalent_wavevectors": 4, "frequency_cm-1": 32, "speed_km_per_s": 2.7, "lifetime_ps": 7.9, "percent_of_heat": 2.2}], "heat_capacity_weighted_anharmonic_linewidth_percent_of_frequency": 3.9, "cubic_forces_at_classical_thermal_displacements_percent_of_harmonic": 14, "four_phonon_percent_of_heat_carrying_phonons_scattering": 18, "tunnelling_percent_of_conductivity": 26}, "ground_state": {"method": "r²SCAN", "program": "dft", "energy_above_hull_meV_per_atom": 17, "magnetic_order": "none"}, "notes_on_the_results": {"notes": ["The values by direction aren't settled, since the mesh of phonons is too coarse for them.", "The conductivity would be 22% higher without four-phonon scattering, and unchanged in the relaxation-time approximation.", "Our own correction for the longest sound waves, which phono3py's mesh samples poorly, gives 14% of the conductivity.", "The grains' walls are taken to scatter every phonon. The conductivity in grains includes 0.38 W/(m K) of tunnelling, which was calculated again with the walls' scattering added to the modes' widths.", "Tunnelling isn't calculated again for the mean values without four-phonon scattering and with one isotope of each element, but is held at 0.37 W/(m K).", "By the fitted force constants, the lowest optical mode at Γ is 46 cm⁻¹, moving the atoms mostly along a, with 58% of its kinetic energy on O (14% on O8 and 13% on O3), 20% on Ge and 14% on Si; and the lowest mode of the waves that double the cell, at q = (0, 1/2, 0), is 31 cm⁻¹, moving the atoms mostly along a, with 50% of its kinetic energy on Ba (26% on Ba2 and 24% on Ba1), 24% on O, 13% on Ge and 13% on Si. Under 40 cm⁻¹ the fit can be off by tens of cm⁻¹, and can hide a weak instability. A mode can be low because its atoms are heavy, so these shares needn't show which atom is held most loosely.", "A separate calculation of its harmonic spectrum, by frozen waves, found no imaginary mode at its own wavevectors."]}, "run_times": {"this_property": ["Drawing of randomly displaced supercells: 7 s on 4 vCPUs (AMD EPYC).", "r²SCAN single point, 59 runs: from 14 s (128 atoms, 1 k-point) to 2.3 min (160 atoms, 2 k-points) on 4 vCPUs, summing to 41 min.", "r²SCAN single point, 10 runs: from 3 s (128 atoms, 4 k-points) to 3 s (160 atoms, 3 k-points) on one H100 GPU, summing to 33 s.", "r²SCAN single point, 77 runs: from 7 s (96 atoms, 2 k-points) to 38 s (128 atoms, 3 k-points) on 16 vCPUs, summing to 19 min.", "r²SCAN DFPT permittivity and Born charges with their ground state (32 atoms, 20 k-points, further k-points of its own for the field's response): 49 s on 4 vCPUs (AMD EPYC 9R45).", "phono3py and FourPhonon, phonon Boltzmann transport with three-phonon scattering and randomly sampled four-phonon processes, after a fit of force constants to given forces (32 atoms, 135 three-phonon q-points): 34 min on 32 vCPUs (AMD EPYC).", "Together these used 26 vCPU-hours and 33 s of an H100."]}}